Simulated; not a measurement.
{"formula": "Bi2Te2O7", "space_group": "C2/m", "property": "vacancy", "of": {"defect": "Te vacancy", "charge": 0}, "method": {"name": "r²SCAN supercell, relaxed in a fixed cell", "program": "dft", "known_error": "In 25 pure metals the vacancy's energy was 0.3 eV from the measured one on average and up to 1.1 eV off, and five vacancies other than O's in compounds with a gap were 0.2 to 1.1 eV too low; no alloy or metallic compound was checked, and of magnetic compounds only two oxides, whose O vacancies were 0.3 and 0.9 eV too high."}, "notes": ["Only the neutral defect was calculated, though in a crystal with a gap a charged one may cost less.", "The values leave out spin–orbit coupling.", "The remaining notes are on the crystal's structure and ground state.", "With spin–orbit coupling a gap in r²SCAN is usually too narrow, so it needn't be nearer the real one than the gap without."], "values": {"formation_energy_with_its_atom_put_in_its_element_eV": null, "element_as": null, "change_of_net_moment_muB": null}, "structure": {"cell": {"a": 8.161, "b": 7.837, "c": 5.853, "beta": 98.38}, "sites": [["Bi", "4g", 0, 0.277, 0], ["Te", "4i", 0.2463, 0, 0.5756], ["O", "2c", 0, 0, 0.5], ["O", "4i", 0.4999, 0, 0.2273], ["O", "8j", 0.2331, 0.1877, 0.7768]], "relaxed_in": "r²SCAN", "starting_structure": "a calculated one from the Alexandria database"}, "ground_state": {"method": "r²SCAN", "program": "dft", "energy_above_hull_meV_per_atom": 52, "magnetic_order": "none"}, "notes_on_the_results": {"notes": ["Its energy isn't settled. Of the 53 atoms over 5.1 Å away, it moves 1 by more than the 0.5 Å that is allowed. The largest such move is O's 0.53 Å, so the supercell may be too small for it, or the crystal unstable. In a supercell of 88 atoms that repeats every 11.7 Å, the calculation gave 5.04 eV for the vacancy, against trigonal Te (space group P3_121). The vacancy is set against the supercell relaxed without it, which lies 0.09 eV under the undistorted crystal. The cell's net moment changed by 2.00 μB. A lone vacancy's energy in this crystal may be very different, so nothing here counts as a value. A learned potential (PET-OMat) finds the crystal itself ready to distort, as DFT does, so DFT started from the undistorted crystal. There was no general search for other minima, and one may be lower. Seven further starting structures for DFT had a new bond or two between the vacancy's anions, or one anion moved into the empty site. One of the first kind gave the lowest form. Its lead over the other forms may include the crystal's own gain.", "The remaining notes are on the crystal's structure and ground state.", "The crystal lies 52 meV per atom above another structure of this formula, one from the Materials Project in space group Pbcn.", "Without spin–orbit coupling, a wide gap in r²SCAN of an oxide of Bi is typically within about 10% of the measured edge of absorption."]}, "run_times": {"this_property": ["The learned potential PET-OMat, relaxations of a supercell with a vacancy (87 atoms, 1 defect position): 2.3 min on 16 vCPUs (AMD EPYC).", "r²SCAN relaxation in a fixed cell, 10 runs (4 k-points): from 51 s (88 atoms, 10 steps) to 2.9 min (87 atoms, spin-polarised, 15 steps) on 16 vCPUs (AMD EPYC), summing to 17 min.", "r²SCAN single point, 20 runs: from 23 s (88 atoms, 12 k-points) to 6.4 min (87 atoms, 4 k-points, spin-polarised) on 16 vCPUs (AMD EPYC), summing to 23 min.", "r²SCAN single point, 2 runs (11 atoms): 8 s (32 k-points) and 11 s (96 k-points) on 4 vCPUs (Intel Xeon).", "Together these used 11 vCPU-hours.", "Its runs, timed or not, include those on the perfect crystal, but not any shared ones behind its element's energy."]}}